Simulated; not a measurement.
{"formula": "TiV5(PO4)6", "space_group": "P1", "property": "band gap", "method": {"name": "HSE06, without phonons or spin–orbit coupling", "program": "dft", "known_error": "In our tests on seven magnetic oxides of Ti or V, HSE06's gap was 0.9 to 2.2 eV wider than the measured one."}, "notes": ["Whether the gap is direct is judged in the zone of the magnetic cell, which is twice as large as the crystal's primitive cell and folds its bands.", "HSE06 can hold up moments and open a false gap in a compound that is really a metal, as many with one d electron or a mixed valence are.", "The remaining notes are on the crystal's structure and ground state.", "r²SCAN+U can choose the wrong magnetic order, or give one to a crystal that really has none.", "With a U, an order of the d orbitals can distort a crystal far more than it really does."], "caution": "The crystal's structure or ground state is in some doubt; see the notes after the results.", "values": {"band_gap_eV": 0.59, "gap_type": "indirect, but nearly direct", "least_direct_gap_eV": 0.6, "sizes_of_the_largest_moments_within_atomic_spheres_μB": {"V": 2.26}}, "structure": {"cell": {"a": 8.39, "b": 8.443, "c": 8.474, "alpha": 60.68, "beta": 61.01, "gamma": 61.14}, "sites": [["Ti", "1a", 0, 0, 0], ["V", "1a", 0.1453, 0.1417, 0.1455], ["V", "1a", 0.2886, 0.2832, 0.2855], ["V", "1a", 0.5004, 0.5026, 0.504], ["V", "1a", 0.6455, 0.6431, 0.6444], ["V", "1a", 0.7887, 0.7827, 0.7872], ["P", "1a", 0.0998, 0.6845, 0.3944], ["P", "1a", 0.1892, 0.6001, 0.8952], ["P", "1a", 0.3958, 0.099, 0.6871], ["P", "1a", 0.6, 0.8901, 0.1881], ["P", "1a", 0.6878, 0.3923, 0.1012], ["P", "1a", 0.8929, 0.1866, 0.6006], ["O", "1a", 0.0361, 0.6427, 0.8216], ["O", "1a", 0.0519, 0.2028, 0.404], ["O", "1a", 0.0799, 0.8872, 0.2366], ["O", "1a", 0.1388, 0.7587, 0.9674], ["O", "1a", 0.1416, 0.5315, 0.325], ["O", "1a", 0.2047, 0.4011, 0.0522], ["O", "1a", 0.2362, 0.0772, 0.888], ["O", "1a", 0.2537, 0.6487, 0.4641], ["O", "1a", 0.3269, 0.1393, 0.5326], ["O", "1a", 0.3893, 0.5931, 0.7387], ["O", "1a", 0.4018, 0.0464, 0.207], ["O", "1a", 0.4597, 0.2558, 0.6534], ["O", "1a", 0.5345, 0.321, 0.1381], ["O", "1a", 0.5555, 0.8987, 0.7027], ["O", "1a", 0.5931, 0.7312, 0.3876], ["O", "1a", 0.6436, 0.8199, 0.0354], ["O", "1a", 0.6516, 0.4537, 0.2577], ["O", "1a", 0.703, 0.553, 0.9003], ["O", "1a", 0.7357, 0.3853, 0.5928], ["O", "1a", 0.7603, 0.9624, 0.1406], ["O", "1a", 0.8224, 0.0318, 0.6431], ["O", "1a", 0.89, 0.2338, 0.0773], ["O", "1a", 0.8967, 0.6995, 0.553], ["O", "1a", 0.9654, 0.1361, 0.7605]], "relaxed_in": "r²SCAN+U (U = 1.4 eV on Ti and 1 eV on V)", "starting_structure": "a calculated one from the Materials Project"}, "ground_state": {"method": "r²SCAN+U", "program": "dft", "energy_above_hull_meV_per_atom": 32, "band_gap_eV": 0.06, "magnetic_order": "antiferromagnetic", "kind_of_order_is_decided_in_this_method": false}, "notes_on_the_results": {"notes": ["The remaining notes are on the crystal's structure and ground state.", "The crystal's structure is within 0.1 Å of space group R3.", "The crystal's relaxation began in space group R3 with 36 atoms in the primitive cell, and didn't keep that symmetry.", "The magnetic order is undecided, since the lowest states are too close to rank with confidence."]}, "run_times": {"this_property": ["HSE06 single point with band energies, 3 runs (72 atoms, 8 k-points, spin-polarised): from 6.5 min to 7.2 min (both of those: bands at 9 k-points) on 32 vCPUs (AMD EPYC), summing to 20 min.", "PBEsol+U single point, 2 runs (72 atoms, 4 k-points, spin-polarised): 13 to 18 s each on 16 vCPUs (AMD EPYC).", "PBEsol+U search for the lowest filling of the orbitals (72 atoms, 4 k-points, spin-polarised, light settings): 8.0 min on 16 vCPUs (AMD EPYC).", "Together these used 13 vCPU-hours."]}}